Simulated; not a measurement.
{"film": "amorphous Ga–Zn oxide (Ga:Zn = 5:1)", "defect": "an oxygen vacancy", "method": "Plane-wave PAW DFT in VASP 6.6.1, with the potentials In_d, Ga_d_GW, Zn, O and H, at 450 eV, in a periodic amorphous cell of about 72 metal atoms, made self-consistent at the one k-point (¼, ¼, ¼). Each run begins with a rough one in PBEsol, which in a charged cell gives a BRMIX warning, as it starts from neutral atoms. Every run is a single point at a structure that r²SCAN relaxed in our DFT code, in a cell that a learned potential had quenched. A defect's structure is a minimum from a search about one site. It needn't be the lowest there, nor its charge the stable one. The cell has one defect for about 100 O, and a uniform background cancels any charge. Its O are matched to the perfect film's by the least movement, which also names any vacant site, and a distance from the defect is from the nearest of that site and its H. r²SCAN and LAK are meta-GGAs, and HSE06 is a screened hybrid. A shift is a core electron's binding energy, as XPS sees it, less its element's mean in the perfect cell. An initial-state shift has no hole, and is that of the depth of r²SCAN's 1s level, for the metals too. A shift with the hole comes from the cost in total energy of taking an electron from one atom's O 1s, In 3d, Ga 2p or Zn 2p shell and out of the cell, while the valence electrons relax, without spin, and the atoms and the other core electrons are held. That cost less the 1s level's depth is set against its mean over eight O, or two atoms of that metal, drawn at random from the perfect cell, and the difference is added to the initial-state shift. A defect's cell is aligned with the perfect one on the levels of the half of the atoms that lie furthest from the defect. The atoms described are any hydroxyl's O, the nearest metal to any H on metal and, where electrons are trapped, the nearby metal or pair of metals whose spheres gain most s electrons in r²SCAN. Beside an H, those must also match the metals that hold the electrons in our DFT code. If that leaves no O or no metal, the most changed one is added, which is that within 4 Å whose 1s level the defect moves most, up or down. In, Ga and Zn count as bonded to O within 2.65, 2.35 and 2.5 Å, and to H within 2.45, 2.2 and 2.25, and H to O within 1.3.", "film's_making": "The film is modelled by 8 cubic, periodic and stoichiometric cells of 174 atoms, with no surface and no hydrogen of their own. A learned potential cooled each from a melt, at 10 K/ps from 1,900 to 700 K, at no pressure. r²SCAN relaxed the cells to zero pressure, though a cube keeps a shear stress of about 1 GPa, and aged them: it put a vacancy (neutral, and +2) or a proton at each O, or a hydride beside each metal atom, relaxed, undid that and relaxed again, and kept any form that was over 0.04 eV lower with no O–O or metal–metal bond. A wider search can still find lower ones. A sputtered or ALD film isn't made so, and its structure may differ.", "known_errors": "An initial-state shift can have the wrong sign beside a defect: in our first 450 or so defects, r²SCAN's hole added 0.4 to 1.0 eV at a hydroxyl, and took 0.3 to 1.0 eV from a metal with trapped electrons, 0.2 ± 0.1 from a hydride's metal and 0.1 ± 0.2 from an O beside a vacancy. Beside a charged defect that was alone, with no free carriers, the shifts would be roughly 0.2 eV higher for each positive charge and lower for each negative one, which can be 100% of them, and that isn't added. The few drawn atoms leave the zero of the shifts with a hole unsure by about 0.04 eV, or 8% of a shift of 0.5 eV. In five defects' cells, a cutoff of 600 eV or four k-points moved r²SCAN's shifts by at most 0.01 eV, or 2% of their mean size. Between gases, such shifts were within about 5% of those of PySCF with all electrons, though each metal had only two or three gases. No larger cell was tried, and no second code has repeated a film.", "lab_check": "Against hydroxyls' measured O 1s shifts in eight crystalline hydroxides and oxyhydroxides, r²SCAN's were 14% (0.16 eV) off on average, mostly too small, which passes our bar of 25%. LAK's and HSE06's were 12% off. In amorphous InGaZnO₄, ZnGa₂O₄ and ZnAl₂O₄, seven separations of O 1s from a metal's line, less the same in that metal's own oxide, were 92% (0.23 eV) off in r²SCAN, which misses that bar, though the sources themselves scatter by 0.1 to 0.3 eV. The shifts of metal–metal bonds in GaSe and InSe had the right sign and were 33% too small, but are too few for a test. No shift at a vacancy or a hydride was checked.", "series": "XPS shifts: oxygen vacancies in amorphous Ga–Zn oxide (Ga:Zn = 5:1)", "cell": {"name": "cell 5, site 145", "atoms_with_no_defect": "Ga60 Zn12 O102", "side_Å": 12.83, "film's_density_g/cm³": 5.2}, "charge": "0", "metals_about_the_vacant_site_in_the_perfect_film": "Ga3", "atoms_within_4_Å_of_the_defect_or_described_below,_by_their_numbers_in_this_cell,_xyz_in_Å": "the vacant site: 0.00 0.00 0.00; Ga 37: 0.58 0.83 1.14; Ga 54: 0.97 -1.43 0.19; O 125: -0.29 2.00 -0.07; Ga 44: -0.95 1.44 -1.65; O 167: -0.61 0.64 2.55; O 134: 0.58 -2.19 -1.68; O 112: 2.84 -0.98 0.09; O 78: -0.04 0.47 -3.02; Ga 22: -1.82 -0.69 2.46; O 129: 2.05 2.02 1.65; O 148: -0.80 -2.28 2.32; O 86: 1.79 -0.90 2.69; Ga 19: 1.11 -1.00 -3.02; O 143: 2.64 1.79 -1.14; O 154: -1.99 -2.74 -0.29; O 75: -3.14 -0.55 1.22; O 160: 1.41 -3.23 0.61; O 113: -2.66 1.06 -2.21; Ga 15: 3.47 0.18 -1.18; Ga 28: -1.15 -2.95 -1.89; O 108: -1.89 -1.61 -3.01; O 101: -2.92 2.62 0.08; Ga 9: -1.45 3.58 0.72; O 100: -0.45 2.98 -2.59; O 137: 2.84 -0.58 -2.73", "atoms": [{"line": "O 1s of atom 86", "is": "the most changed O within 4 Å", "neighbours_(and_how_many_O_each_metal_has)": "Ga at 1.80 Å (4 O), Ga at 1.81 Å (4 O)", "from_the_defect_Å": 3.35, "in_the_perfect_film": "Ga at 1.84 Å (4 O), Ga at 1.85 Å (4 O), Ga at 2.02 Å (4 O)", "moved_from_there_Å": 0.43, "initial-state_shift_in_r²SCAN_eV": -0.69, "of_which_the_change_from_the_perfect_film_eV": -0.67, "shift_with_the_hole_eV": {"r²SCAN": -0.81, "LAK": -0.8, "HSE06": -0.85}}, {"line": "Ga 2p of atom 54", "is": "a metal with a share of the trapped electrons", "neighbours": "O at 1.90, 1.93 and 2.05 Å; nearest metal Ga at 2.49 Å", "from_the_defect_Å": 1.74, "in_the_perfect_film": "O at 1.84, 1.85, 1.91 and 2.02 Å; nearest metal Ga at 2.73 Å", "moved_from_there_Å": 0.31, "s_electrons_gained_in_r²SCAN": 0.16, "initial-state_shift_in_r²SCAN_eV": 0.2, "of_which_the_change_from_the_perfect_film_eV": -0.15, "shift_with_the_hole_eV": {"r²SCAN": -0.25, "LAK": -0.26, "HSE06": -0.28}}, {"line": "Ga 2p of atom 37", "is": "a metal with a share of the trapped electrons", "neighbours": "O at 1.86, 1.89 and 1.96 Å; nearest metal Ga at 2.49 Å", "from_the_defect_Å": 1.52, "in_the_perfect_film": "O at 1.85, 1.86, 1.89, 2.00 and 2.22 Å; nearest metal Zn at 2.86 Å", "moved_from_there_Å": 0.74, "s_electrons_gained_in_r²SCAN": 0.07, "initial-state_shift_in_r²SCAN_eV": 0.06, "of_which_the_change_from_the_perfect_film_eV": -0.07, "shift_with_the_hole_eV": {"r²SCAN": -0.36, "LAK": -0.42, "HSE06": -0.4}}], "other_atoms_within_4_Å": {"columns": "the atom (and its neighbours), its distance from the defect in Å, its initial-state shift in r²SCAN, and the change in that from the perfect film, in eV", "rows": ["O 125 (Ga3, was Ga3Zn) 2.03 -0.08 0.04", "Ga 44 (4 O, was 5 O) 2.39 0.29 0.05", "O 167 (Ga2Zn) 2.69 -0.28 -0.06", "O 134 (Ga3) 2.82 0.75 0.24", "O 112 (Ga3) 3.01 -0.20 -0.11", "O 78 (Ga3) 3.06 0.67 0.35", "Ga 22 (4 O) 3.14 -0.10 -0.14", "O 129 (Ga3) 3.32 0.33 -0.26", "O 148 (Ga3) 3.35 0.49 -0.28", "Ga 19 (4 O) 3.37 0.48 0.22", "O 143 (Ga2Zn) 3.39 -0.14 0.05", "O 154 (Ga3) 3.40 0.29 0.05", "O 75 (Ga3) 3.41 0.09 -0.08", "O 160 (Ga2Zn) 3.58 -0.09 0.01", "O 113 (Ga2Zn) 3.61 0.20 0.06", "Ga 15 (4 O) 3.67 -0.16 0.01", "Ga 28 (4 O) 3.68 0.37 0.14", "O 108 (Ga3) 3.90 0.45 0.09", "O 101 (Ga2Zn) 3.92 -0.61 -0.28", "Ga 9 (5 O) 3.93 -0.29 -0.01", "O 100 (Ga2Zn, was Ga3Zn) 3.97 0.07 0.23", "O 137 (Ga2Zn) 3.98 0.14 0.04"]}, "initial-state_shifts_in_r²SCAN_of_the_cell's_101_O": {"mean_change_from_the_perfect_film_of_the_17_within_4_Å_eV": -0.04, "greatest_eV": {"here": 0.84, "at_the_same_sites_in_the_perfect_film": 0.77}, "number_over_+0.8_eV": {"here": 1, "at_the_same_sites_in_the_perfect_film": 0}}, "mean_seconds_for_one_hole_on_16_vCPUs,_with_the_last_two_starting_from_r²SCAN's_orbitals": {"the start in PBEsol": 296, "r²SCAN": 400, "LAK": 377, "HSE06": 3482}, "run_times": ["r²SCAN ground state, with core levels and field gradients, in VASP, 2 runs (173 to 174 atoms): 496 to 583 s each on 16 vCPUs (AMD EPYC, Intel Xeon).", "single points with a core hole in r²SCAN, then LAK, then HSE06, in VASP, 3 runs (173 atoms): 4,245 to 5,172 s each on 16 vCPUs (AMD EPYC).", "LAK ground state, with core levels and field gradients, in VASP (173 atoms): 634 s on 16 vCPUs (AMD EPYC).", "HSE06 ground state, with core levels and field gradients, in VASP (173 atoms): 4,942 s on 16 vCPUs (AMD EPYC)."]}